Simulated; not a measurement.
{"formula": "Eu2TiO5", "space_group": "Pnma", "property": "magnetic ground state among collinear orders", "method": {"name": "r²SCAN", "program": "dft", "known_error": "On compounds whose moments are Eu's in our tests, it told rightly whether a magnet has a net moment or is an antiferromagnet in 40 of 65, gave a net moment to 25 of the 51 antiferromagnets, and gave moments to all 6 that have no magnetic order. Its competing phases and elements may have used one too. Put on one zero, their energies agreed within 0.13 meV per atom in nine of ten, but about one magnetic run in fifty ended in another state."}, "notes": ["The moments are spins alone, and a site's is that within a sphere whose radius is about 0.4 of its atom's shortest bond.", "A label such as Eu1 counts that element's sites, in the structure's order.", "r²SCAN puts Eu's filled 4f levels too high, which narrows the gap of a compound of divalent Eu or closes it, and its volume can be 5% too small. It also binds trivalent Eu too weakly, by about 0.6 eV for each Eu atom beyond its usual error, in our test against measurement.", "Beside the open 4f shell of trivalent Ce, Eu or Yb, the gap in r²SCAN usually opens at the 4f levels, and was 4 to 8 times too narrow in our tests on five oxides."], "caution": "Some of these results are doubtful; see the notes after them.", "structure": {"cell": {"a": 10.603, "b": 3.778, "c": 11.25}, "sites": [["Eu", "4c", 0.1066, 0.25, 0.2197], ["Eu", "4c", 0.1355, 0.25, 0.5604], ["Ti", "4c", 0.1833, 0.25, 0.8777], ["O", "4c", 0.021, 0.25, 0.8394], ["O", "4c", 0.2267, 0.25, 0.0414], ["O", "4c", 0.2681, 0.25, 0.7295], ["O", "4c", 0.2639, 0.25, 0.3813], ["O", "4c", 0.4932, 0.25, 0.1033]], "relaxed_in": "r²SCAN", "starting_structure": "a measured one from the Crystallography Open Database"}, "values": {"magnetic_order": "ferromagnetic", "kind_of_order_is_decided_in_this_method": true, "net_moment_μB_per_formula_unit": 12.0, "magnetisation_T": 1.24, "site_moments_μB": {"Eu1": 5.96, "Eu2": 5.99, "O1": -0.03, "O2": -0.07, "O3": -0.06, "O4": -0.04, "O5": -0.12}, "list_of_orders": [{"order": "parallel spins", "energy_meV_per_magnetic_atom": 0}, {"order": "spins opposed in none of the Eu2–Eu2 pairs at 3.70 Å, 1/4 of the Eu1–Eu2 pairs at 3.78 Å and 1/4 at 3.84 Å", "energy_meV_per_magnetic_atom": 1.5}, {"order": "spins opposed in half of the Eu2–Eu2 pairs at 3.70 Å, half of the Eu1–Eu2 pairs at 3.78 Å and half at 3.84 Å", "energy_meV_per_magnetic_atom": 2.0}, {"order": "spins opposed in all of the Eu2–Eu2 pairs at 3.70 Å, none of the Eu1–Eu2 pairs at 3.78 Å and all at 3.84 Å", "energy_meV_per_magnetic_atom": 2.1}]}, "ground_state": {"method": "r²SCAN", "program": "dft", "energy_above_hull_meV_per_atom": 0}, "notes_on_the_results": {"notes": ["By their coarse meshes of k-points, the list's energies can be several meV off.", "Its Eu has a moment of about 6 μB, which marks it as trivalent, or nearly so. The real trivalent ion has no moment in its ground state, since its orbital moment, which is left out here, cancels its spin. r²SCAN also puts its one empty majority-spin 4f level at or just above the Fermi level, which closes any real gap or makes it far too narrow.", "This is the lowest state found from 53 collinear starts. The list's distances and energies, per Eu, are from rougher runs with fewer k-points, on the structure relaxed from parallel spins. With the full k-points, and relaxed only where that promised a gain, the best other state lies 1.5 meV per Eu higher. The list leaves out further states, from +2.1 up."]}}